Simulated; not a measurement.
{"formula": "BaAu2(SO4)4", "space_group": "C2/m", "property": "shifts of the vibrations at Γ with pressure", "method": {"name": "harmonic modes at Γ, from force constants by perturbation theory in r²SCAN, in cells with 2% less and more volume, with the shape and atoms relaxed", "program": "The DFT code, with our own scripts for the modes and their slopes", "known_error": "In our tests on 14 insulators without moments, half of 62 measured slopes, all under 10 cm⁻¹ per GPa, were met within 0.4, and nine in ten within 1.1."}, "notes": ["A Grüneisen parameter is −d ln ν/d ln V, and a slope is that times the frequency over the bulk modulus, both at zero pressure and 0 K.", "In our tests, two codes' Grüneisen parameters differed by up to 0.15 for lines above 170 cm⁻¹, and mostly by up to 0.4 for those from 90 to 150, and none under 90 was compared. For a line near 90 cm⁻¹ that pressure softens fast, they were −5.9 and −4.4.", "Polar modes are taken at their transverse frequencies.", "The cell's angles change too, so the axes' changes needn't add up to the volume's.", "The values leave out spin–orbit coupling.", "The remaining notes are on the crystal's structure and ground state.", "In our tests on compounds of Rh, Ir, Pd, Pt or Au with oxygen or a halogen, the gap in r²SCAN was typically 30 to 50% narrower than HSE06's, which may itself be too wide."], "values": {"highest_mode_slope_cm-1_per_GPa": 7.5, "highest_mode_gruneisen_parameter": 0.06, "least_gruneisen_parameter_of_modes_from_50_cm-1": -0.03, "modes": [{"frequency_cm-1": 67, "symmetry": "Bu", "allowed_in": "infrared", "gruneisen_parameter": 0.3, "slope_cm-1_per_GPa": 2.1, "kinetic_energy_and_motion": "Au 36%, O 36%, Ba 25%"}, {"frequency_cm-1": 70, "symmetry": "Au", "allowed_in": "infrared", "gruneisen_parameter": 0.7, "slope_cm-1_per_GPa": 4.4, "kinetic_energy_and_motion": "Ba 46%, O 33%"}, {"frequency_cm-1": 75, "symmetry": "Bg", "allowed_in": "Raman", "gruneisen_parameter": 2.5, "slope_cm-1_per_GPa": 17.8, "kinetic_energy_and_motion": "O 69%, S 31%; shifts SO₄ groups"}, {"frequency_cm-1": 78, "symmetry": "Ag", "allowed_in": "Raman", "gruneisen_parameter": 2.3, "slope_cm-1_per_GPa": 16.5, "kinetic_energy_and_motion": "O 70%, S 30%; shifts SO₄ groups"}, {"frequency_cm-1": 79, "symmetry": "Bu", "allowed_in": "infrared", "gruneisen_parameter": 0.3, "slope_cm-1_per_GPa": 2.5, "kinetic_energy_and_motion": "Au 42%, O 26%, Ba 24%"}, {"frequency_cm-1": 80, "symmetry": "Bu", "allowed_in": "infrared", "gruneisen_parameter": 0.1, "slope_cm-1_per_GPa": 0.5, "kinetic_energy_and_motion": "Au 82%, O 17%"}, {"frequency_cm-1": 95, "symmetry": "Bg", "allowed_in": "Raman", "gruneisen_parameter": 1.2, "slope_cm-1_per_GPa": 10.8, "kinetic_energy_and_motion": "O 80%, S 20%; shifts SO₄ groups"}, {"frequency_cm-1": 105, "symmetry": "Bu", "allowed_in": "infrared", "gruneisen_parameter": 0.8, "slope_cm-1_per_GPa": 7.5, "kinetic_energy_and_motion": "Ba 69%, Au 17%"}, {"frequency_cm-1": 107, "symmetry": "Au", "allowed_in": "infrared", "gruneisen_parameter": 0.6, "slope_cm-1_per_GPa": 6.3, "kinetic_energy_and_motion": "Au 60%, O 30%"}, {"frequency_cm-1": 114, "symmetry": "Bg", "allowed_in": "Raman", "gruneisen_parameter": 2.3, "slope_cm-1_per_GPa": 25.0, "kinetic_energy_and_motion": "O 88%; turns SO₄ groups"}, {"frequency_cm-1": 118, "symmetry": "Au", "allowed_in": "infrared", "gruneisen_parameter": 0.9, "slope_cm-1_per_GPa": 9.8, "kinetic_energy_and_motion": "O 52%, Ba 37%"}, {"frequency_cm-1": 124, "symmetry": "Au", "allowed_in": "infrared", "gruneisen_parameter": 0.1, "slope_cm-1_per_GPa": 1.5, "kinetic_energy_and_motion": "O 77%"}, {"frequency_cm-1": 137, "symmetry": "Bu", "allowed_in": "infrared", "gruneisen_parameter": 1.4, "slope_cm-1_per_GPa": 18.4, "kinetic_energy_and_motion": "Ba 50%, O 38%"}, {"frequency_cm-1": 140, "symmetry": "Ag", "allowed_in": "Raman", "gruneisen_parameter": 1.9, "slope_cm-1_per_GPa": 24.6, "kinetic_energy_and_motion": "O 89%; turns SO₄ groups"}, {"frequency_cm-1": 149, "symmetry": "Bg", "allowed_in": "Raman", "gruneisen_parameter": 0.2, "slope_cm-1_per_GPa": 3.4, "kinetic_energy_and_motion": "O 93%; turns SO₄ groups"}, {"frequency_cm-1": 158, "symmetry": "Ag", "allowed_in": "Raman", "gruneisen_parameter": 0.4, "slope_cm-1_per_GPa": 5.5, "kinetic_energy_and_motion": "O 77%, S 23%; shifts SO₄ groups"}, {"frequency_cm-1": 162, "symmetry": "Au", "allowed_in": "infrared", "gruneisen_parameter": 0.5, "slope_cm-1_per_GPa": 7.5, "kinetic_energy_and_motion": "O 80%, S 17%; shifts SO₄ groups"}, {"frequency_cm-1": 179, "symmetry": "Bu", "allowed_in": "infrared", "gruneisen_parameter": 0.07, "slope_cm-1_per_GPa": 1.2, "kinetic_energy_and_motion": "O 49%, Au 41%"}, {"frequency_cm-1": 197, "symmetry": "Bu", "allowed_in": "infrared", "gruneisen_parameter": 0.05, "slope_cm-1_per_GPa": 0.8, "kinetic_energy_and_motion": "O 57%, Au 35%"}, {"frequency_cm-1": 202, "symmetry": "Ag", "allowed_in": "Raman", "gruneisen_parameter": 0.03, "slope_cm-1_per_GPa": 0.5, "kinetic_energy_and_motion": "O 90%; turns SO₄ groups"}, {"frequency_cm-1": 230, "symmetry": "Au", "allowed_in": "infrared", "gruneisen_parameter": -0.03, "slope_cm-1_per_GPa": -0.8, "kinetic_energy_and_motion": "O 78%; turns SO₄ groups"}, {"frequency_cm-1": 259, "symmetry": "Bg", "allowed_in": "Raman", "gruneisen_parameter": 0.28, "slope_cm-1_per_GPa": 6.7, "kinetic_energy_and_motion": "O 89%"}, {"frequency_cm-1": 259, "symmetry": "Bu", "allowed_in": "infrared", "gruneisen_parameter": 0.14, "slope_cm-1_per_GPa": 3.5, "kinetic_energy_and_motion": "O 87%; turns SO₄ groups"}, {"frequency_cm-1": 276, "symmetry": "Ag", "allowed_in": "Raman", "gruneisen_parameter": 0.1, "slope_cm-1_per_GPa": 2.5, "kinetic_energy_and_motion": "O 91%; turns SO₄ groups"}, {"frequency_cm-1": 283, "symmetry": "Au", "allowed_in": "infrared", "gruneisen_parameter": 0.22, "slope_cm-1_per_GPa": 5.9, "kinetic_energy_and_motion": "O 71%, Au 24%"}, {"frequency_cm-1": 295, "symmetry": "Bu", "allowed_in": "infrared", "gruneisen_parameter": 0.17, "slope_cm-1_per_GPa": 4.6, "kinetic_energy_and_motion": "O 74%, Au 20%"}, {"frequency_cm-1": 306, "symmetry": "Bg", "allowed_in": "Raman", "gruneisen_parameter": 0.23, "slope_cm-1_per_GPa": 6.6, "kinetic_energy_and_motion": "O 80%, S 20%"}, {"frequency_cm-1": 319, "symmetry": "Au", "allowed_in": "infrared", "gruneisen_parameter": 0.18, "slope_cm-1_per_GPa": 5.3, "kinetic_energy_and_motion": "O 61%, Au 20%, S 18%"}, {"frequency_cm-1": 319, "symmetry": "Ag", "allowed_in": "Raman", "gruneisen_parameter": 0.38, "slope_cm-1_per_GPa": 11.4, "kinetic_energy_and_motion": "O 79%, S 21%"}, {"frequency_cm-1": 335, "symmetry": "Bu", "allowed_in": "infrared", "gruneisen_parameter": 0.23, "slope_cm-1_per_GPa": 7.2, "kinetic_energy_and_motion": "O 61%, Au 21%, S 18%"}, {"frequency_cm-1": 388, "symmetry": "Bg", "allowed_in": "Raman", "gruneisen_parameter": 0.11, "slope_cm-1_per_GPa": 3.9, "kinetic_energy_and_motion": "O 99%; bends SO₄ groups"}, {"frequency_cm-1": 428, "symmetry": "Bu", "allowed_in": "infrared", "gruneisen_parameter": 0.1, "slope_cm-1_per_GPa": 3.9, "kinetic_energy_and_motion": "O 98%; bends SO₄ groups"}, {"frequency_cm-1": 432, "symmetry": "Ag", "allowed_in": "Raman", "gruneisen_parameter": 0.11, "slope_cm-1_per_GPa": 4.6, "kinetic_energy_and_motion": "O 100%; bends SO₄ groups"}, {"frequency_cm-1": 432, "symmetry": "Au", "allowed_in": "infrared", "gruneisen_parameter": 0.1, "slope_cm-1_per_GPa": 4.2, "kinetic_energy_and_motion": "O 99%; bends SO₄ groups"}, {"frequency_cm-1": 545, "symmetry": "Bg", "allowed_in": "Raman", "gruneisen_parameter": 0.12, "slope_cm-1_per_GPa": 6.0, "kinetic_energy_and_motion": "O 99%; bends SO₄ groups"}, {"frequency_cm-1": 555, "symmetry": "Bg", "allowed_in": "Raman", "gruneisen_parameter": 0.02, "slope_cm-1_per_GPa": 0.9, "kinetic_energy_and_motion": "O 70%, S 30%; bends SO₄ groups"}, {"frequency_cm-1": 558, "symmetry": "Ag", "allowed_in": "Raman", "gruneisen_parameter": 0.14, "slope_cm-1_per_GPa": 7.5, "kinetic_energy_and_motion": "O 99%; bends SO₄ groups"}, {"frequency_cm-1": 565, "symmetry": "Bg", "allowed_in": "Raman", "gruneisen_parameter": 0.07, "slope_cm-1_per_GPa": 3.9, "kinetic_energy_and_motion": "O 72%, S 28%; bends SO₄ groups"}, {"frequency_cm-1": 568, "symmetry": "Au", "allowed_in": "infrared", "gruneisen_parameter": 0.01, "slope_cm-1_per_GPa": 0.7, "kinetic_energy_and_motion": "O 66%, S 33%; bends SO₄ groups"}, {"frequency_cm-1": 568, "symmetry": "Bu", "allowed_in": "infrared", "gruneisen_parameter": 0.07, "slope_cm-1_per_GPa": 3.9, "kinetic_energy_and_motion": "O 69%, S 30%; bends SO₄ groups"}, {"frequency_cm-1": 570, "symmetry": "Ag", "allowed_in": "Raman", "gruneisen_parameter": 0.03, "slope_cm-1_per_GPa": 1.6, "kinetic_energy_and_motion": "O 76%, S 24%; bends SO₄ groups"}, {"frequency_cm-1": 577, "symmetry": "Au", "allowed_in": "infrared", "gruneisen_parameter": 0.08, "slope_cm-1_per_GPa": 4.2, "kinetic_energy_and_motion": "O 71%, S 28%; bends SO₄ groups"}, {"frequency_cm-1": 580, "symmetry": "Bu", "allowed_in": "infrared", "gruneisen_parameter": 0.03, "slope_cm-1_per_GPa": 1.4, "kinetic_energy_and_motion": "O 68%, S 30%; bends SO₄ groups"}, {"frequency_cm-1": 581, "symmetry": "Ag", "allowed_in": "Raman", "gruneisen_parameter": 0.05, "slope_cm-1_per_GPa": 2.5, "kinetic_energy_and_motion": "O 75%, S 25%; bends SO₄ groups"}, {"frequency_cm-1": 604, "symmetry": "Au", "allowed_in": "infrared", "gruneisen_parameter": 0.07, "slope_cm-1_per_GPa": 3.8, "kinetic_energy_and_motion": "O 94%; bends SO₄ groups"}, {"frequency_cm-1": 610, "symmetry": "Bu", "allowed_in": "infrared", "gruneisen_parameter": 0.1, "slope_cm-1_per_GPa": 5.7, "kinetic_energy_and_motion": "O 92%; bends SO₄ groups"}, {"frequency_cm-1": 661, "symmetry": "Bg", "allowed_in": "Raman", "gruneisen_parameter": 0.08, "slope_cm-1_per_GPa": 4.7, "kinetic_energy_and_motion": "O 81%, S 19%; bends SO₄ groups"}, {"frequency_cm-1": 671, "symmetry": "Ag", "allowed_in": "Raman", "gruneisen_parameter": 0.06, "slope_cm-1_per_GPa": 3.7, "kinetic_energy_and_motion": "O 82%, S 18%; bends SO₄ groups"}, {"frequency_cm-1": 704, "symmetry": "Au", "allowed_in": "infrared", "gruneisen_parameter": 0.05, "slope_cm-1_per_GPa": 3.1, "kinetic_energy_and_motion": "O 79%, S 18%; bends SO₄ groups"}, {"frequency_cm-1": 706, "symmetry": "Bu", "allowed_in": "infrared", "gruneisen_parameter": 0.03, "slope_cm-1_per_GPa": 2.1, "kinetic_energy_and_motion": "O 78%, S 18%; bends SO₄ groups"}, {"frequency_cm-1": 858, "symmetry": "Au", "allowed_in": "infrared", "gruneisen_parameter": 0.06, "slope_cm-1_per_GPa": 4.6, "kinetic_energy_and_motion": "O 69%, S 31%; stretches S–O antisymmetrically"}, {"frequency_cm-1": 872, "symmetry": "Bu", "allowed_in": "infrared", "gruneisen_parameter": 0.05, "slope_cm-1_per_GPa": 3.7, "kinetic_energy_and_motion": "O 67%, S 33%; stretches S–O antisymmetrically"}, {"frequency_cm-1": 900, "symmetry": "Au", "allowed_in": "infrared", "gruneisen_parameter": 0.03, "slope_cm-1_per_GPa": 2.7, "kinetic_energy_and_motion": "O 84%, S 15%; stretches S–O"}, {"frequency_cm-1": 910, "symmetry": "Bu", "allowed_in": "infrared", "gruneisen_parameter": 0.02, "slope_cm-1_per_GPa": 2.0, "kinetic_energy_and_motion": "O 86%; stretches S–O"}, {"frequency_cm-1": 912, "symmetry": "Bg", "allowed_in": "Raman", "gruneisen_parameter": 0.02, "slope_cm-1_per_GPa": 1.3, "kinetic_energy_and_motion": "O 86%; stretches S–O"}, {"frequency_cm-1": 919, "symmetry": "Ag", "allowed_in": "Raman", "gruneisen_parameter": 0.03, "slope_cm-1_per_GPa": 2.3, "kinetic_energy_and_motion": "O 89%; stretches S–O"}, {"frequency_cm-1": 940, "symmetry": "Bg", "allowed_in": "Raman", "gruneisen_parameter": 0.06, "slope_cm-1_per_GPa": 5.3, "kinetic_energy_and_motion": "O 65%, S 35%; stretches S–O antisymmetrically"}, {"frequency_cm-1": 988, "symmetry": "Ag", "allowed_in": "Raman", "gruneisen_parameter": 0.03, "slope_cm-1_per_GPa": 2.7, "kinetic_energy_and_motion": "O 59%, S 41%; stretches S–O antisymmetrically"}, {"frequency_cm-1": 1144, "symmetry": "Au", "allowed_in": "infrared", "gruneisen_parameter": 0.06, "slope_cm-1_per_GPa": 6.1, "kinetic_energy_and_motion": "O 74%, S 26%; stretches S–O"}, {"frequency_cm-1": 1155, "symmetry": "Bu", "allowed_in": "infrared", "gruneisen_parameter": 0.04, "slope_cm-1_per_GPa": 4.8, "kinetic_energy_and_motion": "O 73%, S 27%; stretches S–O"}, {"frequency_cm-1": 1155, "symmetry": "Bg", "allowed_in": "Raman", "gruneisen_parameter": 0.05, "slope_cm-1_per_GPa": 5.0, "kinetic_energy_and_motion": "O 72%, S 28%; stretches S–O antisymmetrically"}, {"frequency_cm-1": 1205, "symmetry": "Ag", "allowed_in": "Raman", "gruneisen_parameter": 0.02, "slope_cm-1_per_GPa": 1.8, "kinetic_energy_and_motion": "O 68%, S 32%; stretches S–O antisymmetrically"}, {"frequency_cm-1": 1302, "symmetry": "Bg", "allowed_in": "Raman", "gruneisen_parameter": 0.05, "slope_cm-1_per_GPa": 6.4, "kinetic_energy_and_motion": "O 55%, S 45%; stretches S–O antisymmetrically"}, {"frequency_cm-1": 1302, "symmetry": "Au", "allowed_in": "infrared", "gruneisen_parameter": 0.01, "slope_cm-1_per_GPa": 0.6, "kinetic_energy_and_motion": "O 55%, S 45%; stretches S–O antisymmetrically"}, {"frequency_cm-1": 1306, "symmetry": "Bu", "allowed_in": "infrared", "gruneisen_parameter": 0.0, "slope_cm-1_per_GPa": 0.5, "kinetic_energy_and_motion": "O 55%, S 45%; stretches S–O antisymmetrically"}, {"frequency_cm-1": 1308, "symmetry": "Ag", "allowed_in": "Raman", "gruneisen_parameter": 0.06, "slope_cm-1_per_GPa": 7.5, "kinetic_energy_and_motion": "O 55%, S 45%; stretches S–O antisymmetrically"}], "bulk_modulus_GPa": 11, "percent_change_of_axes_for_1_percent_of_volume": {"a": 0.63, "b": 0.06, "c": 0.58}}, "structure": {"cell": {"a": 9.74, "b": 9.14, "c": 9.209, "beta": 112.21}, "sites": [["Ba", "2a", 0, 0, 0], ["Au", "2c", 0, 0, 0.5], ["Au", "2d", 0, 0.5, 0.5], ["S", "8j", 0.1579, 0.2494, 0.7262], ["O", "8j", 0.0208, 0.3483, 0.6634], ["O", "8j", 0.1369, 0.1637, 0.8474], ["O", "8j", 0.1583, 0.1515, 0.5909], ["O", "8j", 0.2077, 0.1662, 0.23]], "relaxed_in": "r²SCAN", "starting_structure": "a calculated one from the Materials Project"}, "ground_state": {"method": "r²SCAN", "program": "dft", "energy_above_hull_meV_per_atom": 0, "magnetic_order": "none"}, "notes_on_the_results": {"notes": ["A separate calculation of its harmonic spectrum, by frozen waves, found no imaginary mode at its own wavevectors."]}, "run_times": {"this_property": ["r²SCAN relaxation in a fixed cell, 7 runs (23 atoms, 96 k-points): from 14 s (3 steps) to 33 s (6 steps) on 16 vCPUs (AMD EPYC), summing to 2.7 min.", "r²SCAN DFPT Γ-point phonons with their ground state, 3 runs (23 atoms, 45 k-points): 47 to 59 s each on 16 vCPUs (AMD EPYC), summing to 2.7 min.", "Together these used 86 vCPU-minutes."]}}